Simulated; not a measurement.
{"formula": "Cs2DyNp3O12", "space_group": "R-3m", "property": "band gap", "method": {"name": "HSE06, without phonons or spin–orbit coupling", "program": "our DFT code"}, "notes": ["HSE06 exaggerates a metal's splitting of the spins, and can make a half-metal of one that really has no such gap, or no moments.", "The calculation keeps the crystal's symmetry, so it could miss a gap that needs orbitals or charges to order, or atoms to pair.", "The remaining notes are on the crystal's structure and ground state.", "Dy is calculated as trivalent, with its 4f electrons held in the core, so their moment and levels are left out. Its PAW file is pslibrary's, regenerated with an added f projector that was set by agreement with VASP.", "A partly filled 5f shell has several states in r²SCAN, and a calculation can end in one that is up to 0.1 eV per atom above the lowest, with another gap and another ranking of the magnetic orders.", "The ground state's moments on neptunium are the spins alone, without the orbital moments that spin–orbit coupling brings. The real moments on neptunium, and their order, may be quite different, or they may vanish.", "The ground state's values with spin–orbit coupling are our DFT code's without it, plus the changes that VASP finds in r²SCAN, since our DFT code can't add it with our PAW files that hold 4f electrons in the core.", "r²SCAN can give a metal moments that are too large, or that the real one lacks, and can choose the wrong order."], "caution": "Some of these results are doubtful; see the notes after them.", "values": {"band_gap_eV": 0.0, "gap_of_one_spin_eV": 3.44, "sizes_of_the_largest_moments_within_atomic_spheres_μB": {"Np": 0.64}}, "structure": {"cell": {"a": 7.942, "c": 18.643}, "sites": [["Cs", "6c", 0, 0, 0.3804], ["Dy", "3a", 0, 0, 0], ["Np", "9d", 0.5, 0, 0.5], ["O", "18h", 0.1274, 0.8726, 0.1844], ["O", "18h", 0.1364, 0.8636, 0.9338]], "relaxed_in": "r²SCAN", "starting_structure": "a calculated one from the Alexandria database"}, "ground_state": {"method": "r²SCAN", "program": "our DFT code", "energy_above_hull_meV_per_atom": 9, "band_gap_eV": 0.0, "band_gap_with_spin_orbit_eV": 0.0, "magnetic_order_without_4f_moments": "ferromagnetic", "kind_of_order_is_decided_in_this_method": false}, "notes_on_the_results": {"notes": ["The bands touch, cross or nearly do, so any gap is under 0.05 eV.", "The band edges aren't followed once the gap has closed, so how far the bands overlap or have crossed is unknown.", "It is a half-metal in HSE06: the minority spin has a gap of 3.44 eV, with the Fermi level about 0.7 eV above the gap's lower edge.", "In r²SCAN it is a half-metal too.", "The remaining notes are on the crystal's structure and ground state.", "The magnetic order is undecided, since the lowest states are too close to rank with confidence.", "The ground state's Fermi level lies about 0.1 eV above a gap of about 0.5 eV, with 2 electrons between them for every 18 atoms, and less than 0.1 eV below a gap of about 1.2 eV, with 1 hole between them for every 18 atoms. r²SCAN puts the filled 5f levels of neptunium too high and the empty ones too low, which can close a gap, and then makes its magnetic order unreliable. Such salts are usually insulators, so the real crystal may well have a gap."], "on_the_method": {"known_error": "In our tests HSE06 and r²SCAN disagreed on which magnets are half-metals, as on Co₂MnSi and Co₂FeSi, and we have no test of one spin's gap against measurement."}}, "run_times": {"this_property": ["Our DFT code, HSE06 single point with band energies (18 atoms, 50 k-points, bands at 5 k-points, spin-polarised): 9.5 min on 16 vCPUs (Intel Xeon).", "Our DFT code, HSE06 single point with band energies (18 atoms, 50 k-points, bands at 5 k-points, spin-polarised): 3.9 min on 32 vCPUs (Intel Xeon).", "Our DFT code, PBEsol+U single point, 3 runs (18 atoms, 2×2×2 k-mesh, spin-polarised): 23 to 29 s each on 4 vCPUs (Intel Xeon), summing to 80 s.", "Our DFT code, PBEsol+U search for the lowest filling of the orbitals (18 atoms, 2×2×2 k-mesh, spin-polarised, light settings): 2.4 min on 4 vCPUs (Intel Xeon).", "Together these used 4.9 vCPU-hours."]}}